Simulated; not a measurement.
{"formula": "Sr3Rh2Zn4", "space_group": "C2/m", "property": "Bader charges", "method": {"name": "r²SCAN, with Bader's analysis of the density", "program": "our DFT code", "known_error": "In our tests on over 100 crystals, our DFT code's and VASP's mean charges of an element differed by 0.01 e in the median, and by about 0.3 e at most, in perchlorates, where our DFT code's match a calculation with all the electrons."}, "notes": ["Sites are numbered by element in the order of the structure's list, and are given only where an element's atoms differ by 0.05 e or more.", "A Bader charge is not an oxidation state: in a salt it's usually smaller, and in an alloy it also counts how the atoms share the space.", "Our own script averages the atoms' charges, and gives any maximum of the density on a bond between two like atoms of a non-metal or metalloid to those atoms.", "Electrons between the atoms, as in an electride, count as an atom's unless the density has a maximum there."], "values": {"mean_charges_e": {"Sr": 1.35, "Rh": -1.3, "Zn": -0.36}, "charges_of_unlike_sites_e": {"Zn1": -0.31, "Zn2": -0.41}, "mean_basin_volumes_Å3": {"Sr": 20.0, "Rh": 30.5, "Zn": 23.2}}, "structure": {"cell": {"a": 11.557, "b": 4.338, "c": 8.686, "beta": 100.94}, "sites": [["Sr", "2a", 0, 0, 0], ["Sr", "4i", 0.3269, 0, 0.3444], ["Rh", "4i", 0.3942, 0, 0.724], ["Zn", "4i", 0.0514, 0, 0.3781], ["Zn", "4i", 0.2816, 0, 0.9369]], "relaxed_in": "r²SCAN", "starting_structure": "a calculated one from the Alexandria database"}, "ground_state": {"method": "r²SCAN", "program": "our DFT code", "energy_above_hull_meV_per_atom": 53, "magnetic_order": "none"}, "run_times": {"this_property": ["Our DFT code, r²SCAN single point with Bader charges (9 atoms, 480 k-points): 15 s on 16 vCPUs (AMD EPYC)."]}}